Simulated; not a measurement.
{"formula": "KAlGe2O6", "space_group": "C2/c", "property": "relaxed structure and formation energy", "method": {"name": "r²SCAN", "program": "dft", "known_error": "On oxides and halides in our tests, it missed measured formation enthalpies by 0.07 eV per atom and volumes by 1% on average. Its competing phases and elements may have used any of our builds. Put on one zero, their energies agreed within 0.13 meV per atom in nine of ten, but about one magnetic run in fifty ended in another state."}, "notes": ["A learned potential took the relaxation's first steps, and DFT finished it. No distortion of lower symmetry was looked for, except any that an order of spins or orbitals brings, so the crystal may be unstable against one.", "The hull is built from a list of measured and predicted phases of these elements, in the same method. Most of those were relaxed by a learned potential and then loosely by DFT, which in a few left the potential's cell as it was.", "A label such as O1 counts that element's sites, in the structure's order.", "The formation energy is relative to bcc K, fcc Al, diamond Ge and O₂ molecules.", "Our list of phases has no other structure of this formula, so none was compared.", "The gap in r²SCAN is typically 20 to 30% too narrow, by our tests."], "structure": {"cell": {"a": 9.996, "b": 11.12, "c": 5.666, "beta": 111.55}, "sites": [["K", "4e", 0, 0.1028, 0.25], ["Al", "4e", 0, 0.7788, 0.25], ["Ge", "8f", 0.1878, 0.4179, 0.1597], ["O", "8f", 0.0757, 0.2981, 0.0341], ["O", "8f", 0.1305, 0.1187, 0.7338], ["O", "8f", 0.1603, 0.4652, 0.4363]], "relaxed_in": "r²SCAN", "before_relaxation": {"source": "a calculated one from the Alexandria database", "space_group": "C2/c", "cell": {"a": 10.315, "b": 11.173, "c": 5.786, "beta": 112.65}, "sites": [["K", "4e", 0, 0.1072, 0.25], ["Al", "4e", 0, 0.7767, 0.25], ["Ge", "8f", 0.1941, 0.4182, 0.1561], ["O", "8f", 0.0782, 0.3005, 0.0325], ["O", "8f", 0.1271, 0.1207, 0.7314], ["O", "8f", 0.1687, 0.4651, 0.4318]]}}, "values": {"formation_energy_eV_per_atom": -2.204, "energy_above_hull_meV_per_atom": 81, "cohesive_energy_eV_per_atom": 5.13, "band_gap_eV": 4.11, "gap_is_direct": false, "least_direct_gap_eV": 4.17, "density_g_per_cm3": 3.49, "volume_Å3_per_atom": 14.64, "magnetic_order": "none", "dimensions_of_bonding": 3, "is_polar": false, "nearest_neighbours_Å": {"Ge–O": 1.72, "Al–O": 1.73, "K–O": 2.57}, "neighbours": {"K": "8 O (6 at 2.57 to 2.80 and 2 at 3.29 Å) and 2 Al at 3.12 Å [2 more O at 3.62 Å]", "Al": "4 O (2 at 1.73 and 2 at 1.76 Å) [AlO₄ tetrahedron, angles 99 to 121°]", "Ge": "4 O at 1.72 to 1.77 Å [GeO₄ tetrahedron, angles 104 to 114°]", "O1": "1 Ge at 1.72 Å, 1 Al at 1.73 Å (Ge–O–Al 140°) and 1 K at 2.73 Å", "O2": "1 Ge at 1.74 Å, 1 Al at 1.76 Å (Ge–O–Al 146°) and 2 K at 2.57 and 2.80 Å", "O3": "2 Ge at 1.76 and 1.77 Å (145° apart) and 1 K at 3.29 Å"}, "shortest_distances_of_other_pairs_Å": {"Al–Ge": 3.24, "Ge–Ge": 3.37, "K–Ge": 3.61, "K–K": 3.64}, "lowest_mixture_of_other_formulas": [{"formula": "KAlGe3O8", "space_group": "Cm", "share_of_atoms": 0.65, "formation_energy_eV_per_atom": -2.181, "structure_is_by_analogy": true}, {"formula": "KAlGeO4", "space_group": "P6_3", "share_of_atoms": 0.35, "formation_energy_eV_per_atom": -2.477, "structure_is_from": "the Materials Project"}], "energy_above_that_mixture_meV_per_atom": 81}, "notes_on_the_results": {"notes": ["Through its 4 O, Al shares corners with 4 Ge. Through its 4 O, Ge shares corners with 2 Al and 2 Ge (Ge–O–Ge 145°). That count leaves out K.", "No moments survive from a start with parallel spins.", "The band gap is indirect, from a point near k = (0.29, 0, 0.4) to Γ. The least direct gap lies at Γ. Here k is in the reciprocal axes of the conventional cell."]}, "run_times": {"relaxation_and_ground_state": ["The learned potential PET-MAD, first guess at the structure, which DFT may not use (20 atoms): 12 s on 4 vCPUs (Intel Xeon).", "r²SCAN single point (20 atoms, 36 k-points, spin-polarised): 23 s on 4 vCPUs (Intel Xeon).", "r²SCAN single point (20 atoms, 120 k-points): 13 s on 16 vCPUs (Intel Xeon).", "r²SCAN relaxation (20 atoms, 36 k-points, 6 steps): 12 s on 16 vCPUs (Intel Xeon).", "r²SCAN single point with band energies, 2 runs (20 atoms, 36 k-points): 8 s (bands at 30 k-points) and 16 s (bands at 92 k-points) on 16 vCPUs (Intel Xeon).", "Together these used 15 vCPU-minutes."]}}